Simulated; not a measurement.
{"reaction": "[In(H₂O)₆]³⁺ + SO₄²⁻ ⇌ [In(SO₄)(H₂O)₅]⁺ + H₂O", "what": "Binding of SO₄²⁻, to give In(III) with 1 × sulfate, at a net charge of +1", "ligand": {"name": "sulfate", "as_a_neutral_molecule": "H₂SO₄", "SMILES_without_its_movable_protons,_and_with_its_donors_numbered": "[O-:1]S([O-:2])(=[O:3])=[O:4]"}, "about": "An equilibrium in water at 25 °C and infinite dilution, of the sort that decides what wet etches, cleans and polishes dissolve and keep in solution. A complex here has one central atom, and is given in its lowest form found, with whatever number of bound waters that has. Ions and ligands are crossed to fill series, so many of these species would really precipitate, polymerise or react further, or form too slowly to be seen, and none of that is considered.", "series": ["Binding of SO₄²⁻, to give M(III) with 1 × sulfate, at a net charge of +1", "Binding of L, with a charge of −2, to give In(III) with 1 × L, at a net charge of +1", "Binding of SO₄²⁻, to give In(III) with n × sulfate, at a net charge of +3 − 2n"], "method": {"solvent": "There are two models of the water, both inside a continuum. The fuller one gives each solute 12 explicit outer waters, beyond any that are bound to its centre. The other has no outer waters. The continuum has no hydrogen bonds, and hydrates small or highly charged ions too weakly, so without outer waters a reaction that neutralises charge is often too favourable by many powers of ten.", "structures": "The learned potential OrbMol-v2, with a cheap continuum and corrections from DFT, searched the number of bound waters, the donors, the protons' places, the shape and the conformation. The lowest forms were then relaxed in B3LYP-D4 by PySCF, in C-PCM water with SMD's radii, with def2-SVP on H to F, def2-TZVP on heavier atoms (less the main groups' f functions), and diffuse functions on N, chalcogens and halogens. They were ranked by their free energy in ωB97M-V, the main method, less 8 kJ/mol for each bound water, which is our estimate of its gain from outer waters. The lowest was given outer waters, as were any close second and any likely form with one or two more bound waters, which may last only among outer ones. The lowest of those was then taken, by that method and the potential's vibrations, or by DFT's own where those were in doubt. It's used in every method. The model with no outer waters uses the form from which that cluster was begun, which needn't be its own lowest. Except under its clusters, a species is described below as it is with no outer waters.", "outer_waters": "The learned potential searched about 250 arrangements of the outer waters on that form, and B3LYP-D4 relaxed the whole of the likeliest cluster in which the solute keeps its protons and ligands. Its vibrations are from one-sided differences of DFT's forces, less the potential's estimate of their anharmonic error. A solute X has the chemical potential of X(H₂O)₁₂, less that of (H₂O)₁₂ at a twelfth of the liquid's concentration. One minimum so stands for the liquid's many arrangements. Bound waters may come off as it relaxes, which leaves more than 12 outer ones, and those further ones are subtracted at water's own chemical potential. The solute's conformation isn't searched again among the waters, so it may keep an inner hydrogen bond that they would really open. A free ligand, or an ion with only water's ligands, usually has the mean of two or three independent searches. Any CCSD(T) value with outer waters is ωB97M-V's, plus what CCSD(T) changes in the reaction without them, in which each proton is for this counted as H₃O⁺ less H₂O. There is none if a species has another form among the waters.", "free_energies": "All methods share the terms for nuclear motion: a rigid rotor with B3LYP-D4's unscaled harmonic vibrations, from differences of its forces, with Grimme's free-rotor entropy for modes under about 100 cm⁻¹. Small imaginary wavenumbers, which waters' nearly free turns often give, count as real. The terms include the spin's multiplicity and the symmetry number, which for a complex and its clusters is that of its donors on the nearest ideal polyhedron, halved if it's chiral and its ligand isn't. A linear complex has the whole molecule's, if that is larger. Other forms, conformers and orbital degeneracy aren't counted. Solutes are at 1 mol/L, and water is the pure liquid.", "energies": "Final energies are single points by PySCF, in the def2-TZVPD basis with density fitting, in SMD's continuum of water at 25 °C, with SMD18's radii for Br and I and at least 2 Å for each metal. Elements past Kr have def2's scalar-relativistic core potentials, and there is no other relativity, no spin–orbit coupling and no counterpoise correction. The second continuum is C-PCM, with 1.2 times the van der Waals radii (1.32 Å for H, and at least 2.4 Å for metals) and no surface tensions. The values in a vacuum are on the same structures. There most ions with two or more negative charges don't bind their last electrons, which only the basis holds in. CCSD(T) is a composite estimate of its basis limit in a vacuum, with ωB97M-V's solvation energy added: Hartree–Fock in quadruple zeta, MP2's correlation extrapolated from triple and quadruple zeta (both by PySCF), and Psi4's DLPNO-CCSD(T) less its local MP2 in triple zeta, with its normal cut-offs, but for a tight one on pairs and looser ones on triples. The bases are jun-cc-pV(n+d)Z for H, B to F and Al to Cl, cc-pwCVnZ for the d block, and aug-cc-pwCVnZ less its highest diffuse shell for the heavier p block, with core potentials from Cu on. The d block's outer cores and the heavier p block's d shells are correlated, and other cores are frozen. On 14 small reactions of ours, the local approximation was 0.014 eV (0.6% of their mean size) from canonical CCSD(T) on average, and at most 0.04 eV (3%), and bound every complex a little too weakly.", "water": "With outer waters, a water molecule's chemical potential is the step from (H₂O)₁₂ to (H₂O)₁₃, by the means of about 16 searches of each. Without them, it's that of one molecule in the continuum, at 55.34 mol/L.", "properties": "Charges, spins and Wiberg's bond orders are of ωB97M-V's orbitals in SMD, in intrinsic atomic orbitals that are built on the free atoms' Hartree–Fock orbitals. The frontier levels are that calculation's too, where the lowest empty one is often a diffuse state, and the dipole is about the centre of mass.", "tests": "Of 464 species that were searched again with twice the starts, 13 came out over 14 kJ/mol lower with outer waters, which is 2.5 powers of ten in a constant, and 13 as much higher. The largest fall was 25 kJ/mol. Of 925 searches of outer waters on ions that had several, 1 ended over 25 kJ/mol above their middle one, or the lower of two. Such a stray is left out, but wouldn't be noticed in a complex with a ligand, which nearly always has only one. In 189 reactions with no outer waters, ωB97M-V/def2-QZVPPD was 2.9 kJ/mol from the main method on average (4.2% of their free energies' mean size). In 189 reactions with no outer waters, ωB97M-V by Psi4 was 0.9 kJ/mol from the main method on average (1.3% of their free energies' mean size).", "runs": "The runs below include those on rival forms, whose warnings needn't apply to the forms that are used."}, "results": [{"model": "with 12 outer waters", "equation": "[In(H₂O)₆]³⁺ + SO₄²⁻ ⇌ [In(SO₄)(H₂O)₅]⁺ + H₂O", "known_error": "Against 553 binding constants that were measured, or follow from measured constants, ωB97M-V's values with 12 outer waters were 2.5 powers of ten off on average (50% of their mean size), with a mean error of +1.8. The other methods' average misses were: PBE0-D3(BJ) 3.3, r²SCAN-D4 2.9, CCSD(T) 2.5 (on 131). Between like-charged cases that differ only in the ion or the ligand, the 2741 changes were off by 67% of their measured mean size, and 92% of the 1754 of a power of ten or more had the right sign. Within one oxidation state, the 2708 changes were off by 67% of their measured mean size, and 92% of the 1736 of a power of ten or more had the right sign. The check of ωB97M-V, whose marks were 2 powers of ten, 50% and 85%, was missed. For the 270 with a ligand that we class, like this one, as binding by one donor, the mean error was +0.3, with a standard deviation of 1.9. For the 22 with this case's charges, the mean error was +1.6, with a standard deviation of 1.7. For the 17 with this ion, the mean error was +0.4, with a standard deviation of 2.4. For the 24 with this ligand, the mean error was +0.9, with a standard deviation of 1.7.", "scatter": "Independent searches of one solute's outer waters scatter by about 6 kJ/mol, which here is a standard deviation of about 1.4 in the value.", "log₁₀ K of binding": {"ωB97M-V": 6.6, "PBE0-D3(BJ)": 7.9, "r²SCAN-D4": 7.6, "CCSD(T)": 8.3}, "agreement": "The 4 methods agree in sign, and span 1.7, or 26% of ωB97M-V's value. They share the structures and the model of the water, whose errors aren't in that spread."}, {"model": "with no outer waters", "equation": "[In(H₂O)₆]³⁺ + SO₄²⁻ ⇌ [In(SO₄)(H₂O)₅]⁺ + H₂O", "known_error": "Against 553 binding constants that were measured, or follow from measured constants, ωB97M-V's values with no outer waters were 9.3 powers of ten off on average (185% of their mean size), with a mean error of +9.3. The other methods' average misses were: PBE0-D3(BJ) 10.0, r²SCAN-D4 10.1, LC-ωPBE-D3(BJ) 10.4, CCSD(T) 9.1 (on 188). Between like-charged cases that differ only in the ion or the ligand, the 2741 changes were off by 121% of their measured mean size, and 93% of the 1754 of a power of ten or more had the right sign. Within one oxidation state, the 2708 changes were off by 120% of their measured mean size, and 93% of the 1736 of a power of ten or more had the right sign. The check of ωB97M-V, whose marks were 2 powers of ten, 50% and 85%, was missed. For the 270 with a ligand that we class, like this one, as binding by one donor, the mean error was +6.9, with a standard deviation of 5.1. For the 22 with this case's charges, the mean error was +14.4, with a standard deviation of 6.3. For the 17 with this ion, the mean error was +11.2, with a standard deviation of 5.1. For the 24 with this ligand, the mean error was +8.6, with a standard deviation of 3.5.", "log₁₀ K of binding": {"ωB97M-V": 15.5, "PBE0-D3(BJ)": 16.7, "r²SCAN-D4": 17.2, "LC-ωPBE-D3(BJ)": 15.6, "CCSD(T)": 17.2}, "agreement": "The 5 methods agree in sign, and span 1.7, or 11% of ωB97M-V's value. They share the structures and the model of the water, whose errors aren't in that spread.", "in_another_continuum": {"ωB97M-V in C-PCM": 26.8}}], "free_energy's_parts_kJ_per_mol": {"ωB97M-V energy in a vacuum": -2395.9, "ωB97M-V SMD solvation": 2287.4, "B3LYP-D4 nuclear motion, with spin and symmetry": 20.0, "total with no outer waters": -88.5, "ωB97M-V change to the model with outer waters": 50.8, "total with 12 outer waters": -37.7}, "species": [{"species": "[In(H₂O)₆]³⁺", "spin": "singlet", "coordination_number": 6, "shape": "octahedral", "bonds_to_the_centre": [{"donor": "H₂O", "B3LYP-D4_lengths_Å": [2.191, 2.192, 2.193, 2.193, 2.197, 2.199], "ωB97M-V_bond_orders": [0.33, 0.33, 0.33, 0.33, 0.33, 0.33]}], "ωB97M-V_charges_e": {"In": 1.79, "H₂O, on average": 0.2}, "most_positive_proton": {"on": "O", "ωB97M-V_charge_e": 0.451, "B3LYP-D4_bond_length_Å": 0.974}, "ωB97M-V_levels_eV": {"highest filled": -13.05, "lowest empty": -0.287}, "ωB97M-V_dipole_D": 6.04, "ωB97M-V_SMD_solvation_energy_kJ_per_mol": -1974.4, "CCSD_T1_diagnostic": 0.0109, "B3LYP-D4_zero_point_energy_kJ_per_mol": 389.9, "symmetry_number": 24, "searched": {"relaxations by the learned potential": 264, "constitutions ranked by DFT": 9, "forms that DFT began to relax": 6}, "other_forms": [{"form": "[In(H₂O)₇]³⁺", "spin": "singlet", "shape": "capped trigonal prismatic", "donors": {"H₂O": 7}, "free_energy_above_it_with_no_outer_waters_kJ_per_mol": {"ωB97M-V": 15.3, "PBE0-D3(BJ)": 21.7, "r²SCAN-D4": 11.4, "LC-ωPBE-D3(BJ)": 23.9}}, {"form": "[In(H₂O)₈]³⁺", "spin": "singlet", "shape": "square antiprismatic", "donors": {"H₂O": 8}, "free_energy_above_it_with_no_outer_waters_kJ_per_mol": {"ωB97M-V": 23.5, "PBE0-D3(BJ)": 35.5, "r²SCAN-D4": 18.6, "LC-ωPBE-D3(BJ)": 40.1}}], "forms_compared_with_outer_waters": {"about": "Each is from its own search, and as DFT left it. Their free energies are by ωB97M-V and the learned potential's vibrations, and are unsure by about 10 kJ/mol. ", "forms": [{"form": "[In(H₂O)₆]³⁺", "spin": "singlet", "shape": "octahedral", "donors": {"H₂O": 6}, "free_energy_kJ_per_mol": 0}, {"form": "[In(H₂O)₈]³⁺", "spin": "singlet", "shape": "dodecahedral", "donors": {"H₂O": 8}}]}, "its_clusters_with_outer_waters": [{"hydrogen_bonds_given_to_the_outer_waters": 12, "hydrogen_bonds_taken_from_them": 3, "ωB97M-V_charge_on_them_e": 0.91, "B3LYP-D4_bonds_to_the_centre_Å": {"H₂O": [2.196, 2.199, 2.2, 2.203, 2.204, 2.215]}, "ωB97M-V_chemical_potential_less_that_with_no_outer_waters_kJ_per_mol": -68.6}, {"hydrogen_bonds_given_to_the_outer_waters": 12, "hydrogen_bonds_taken_from_them": 2, "ωB97M-V_charge_on_them_e": 0.98, "B3LYP-D4_bonds_to_the_centre_Å": {"H₂O": [2.168, 2.185, 2.198, 2.198, 2.219, 2.233]}, "ωB97M-V_chemical_potential_less_that_with_no_outer_waters_kJ_per_mol": -74.7}]}, {"species": "SO₄²⁻", "spin": "singlet", "ωB97M-V_most_negative_donor's_charge_e": -1.14, "ωB97M-V_levels_eV": {"highest filled": -9.054, "lowest empty": 1.174}, "ωB97M-V_dipole_D": 0.01, "ωB97M-V_SMD_solvation_energy_kJ_per_mol": -984.4, "CCSD_T1_diagnostic": 0.0166, "B3LYP-D4_zero_point_energy_kJ_per_mol": 39.5, "symmetry_number": 12, "searched": {"relaxations by the learned potential": 176, "constitutions ranked by DFT": 1, "forms that DFT began to relax": 1}, "its_clusters_with_outer_waters": [{"hydrogen_bonds_given_to_the_outer_waters": 0, "hydrogen_bonds_taken_from_them": 10, "ωB97M-V_charge_on_them_e": -0.57, "ωB97M-V_chemical_potential_less_that_with_no_outer_waters_kJ_per_mol": -30.4}, {"hydrogen_bonds_given_to_the_outer_waters": 0, "hydrogen_bonds_taken_from_them": 9, "ωB97M-V_charge_on_them_e": -0.55, "ωB97M-V_chemical_potential_less_that_with_no_outer_waters_kJ_per_mol": -24.2}, {"hydrogen_bonds_given_to_the_outer_waters": 0, "hydrogen_bonds_taken_from_them": 10, "ωB97M-V_charge_on_them_e": -0.57, "ωB97M-V_chemical_potential_less_that_with_no_outer_waters_kJ_per_mol": -30.1}]}, {"species": "[In(SO₄)(H₂O)₅]⁺", "spin": "singlet", "coordination_number": 6, "shape": "octahedral", "opposite_each_other": ["H₂O and H₂O", "H₂O and H₂O", "H₂O and sulfuryl O of SO₄"], "bonds_to_the_centre": [{"donor": "sulfuryl O of SO₄", "B3LYP-D4_lengths_Å": [2.134], "ωB97M-V_bond_orders": [0.43]}, {"donor": "H₂O", "B3LYP-D4_lengths_Å": [2.201, 2.204, 2.207, 2.209, 2.214], "ωB97M-V_bond_orders": [0.32, 0.33, 0.31, 0.31, 0.32]}], "ωB97M-V_charges_e": {"In": 1.69, "SO₄": -1.5, "H₂O, on average": 0.16}, "most_positive_proton": {"on": "O", "ωB97M-V_charge_e": 0.449, "B3LYP-D4_bond_length_Å": 0.974}, "ωB97M-V_levels_eV": {"highest filled": -10.238, "lowest empty": -0.027}, "ωB97M-V_dipole_D": 31.55, "ωB97M-V_SMD_solvation_energy_kJ_per_mol": -640.6, "CCSD_T1_diagnostic": 0.0143, "B3LYP-D4_zero_point_energy_kJ_per_mol": 372.9, "symmetry_number": 4, "searched": {"relaxations by the learned potential": 660, "constitutions ranked by DFT": 59, "forms that DFT began to relax": 12}, "B3LYP-D4_harmonic_wavenumbers_cm⁻¹": "93i 52 60 67 72 87 101 106 124 129 130 135 150 200 214 260 315 341 366 372 385 404 416 446 452 465 494 517 572 600 617 654 672 679 685 687 886 929 964 989 1075 1176 1573 1578 1579 1582 1589 3111 3144 3712 3716 3718 3767 3768 3785 3789 3792", "B3LYP-D4_atoms_Å": "In 0.000 0.000 0.000; O -1.105 -1.189 1.386; S -2.623 -1.436 1.280; O -2.861 -2.104 -0.023; O -3.015 -2.268 2.409; O -3.281 -0.107 1.303; O -1.603 1.525 0.068; O 1.107 1.312 -1.378; O 1.638 -1.475 -0.133; O 1.078 0.990 1.651; O -1.028 -1.079 -1.624; H -1.365 2.329 0.561; H -2.358 1.091 0.564; H 1.534 0.853 -2.124; H 0.572 2.025 -1.771; H 1.657 -1.991 -0.959; H 2.537 -1.121 -0.014; H 0.985 0.541 2.511; H 2.034 1.114 1.513; H -1.380 -0.514 -2.333; H -1.811 -1.541 -1.200", "forms_compared_with_outer_waters": {"about": "Each is from its own search, and as DFT left it. Their free energies are by ωB97M-V and the learned potential's vibrations, and are unsure by about 10 kJ/mol. ", "forms": [{"form": "[In(SO₄)(H₂O)₅]⁺", "spin": "singlet", "shape": "octahedral", "donors": {"sulfuryl O of SO₄": 1, "H₂O": 5}, "free_energy_kJ_per_mol": 0}, {"form": "[In(SO₄)(H₂O)₆]⁺", "spin": "singlet", "shape": "pentagonal bipyramidal", "donors": {"sulfuryl O of SO₄": 1, "H₂O": 6}, "free_energy_kJ_per_mol": 40}]}, "its_clusters_with_outer_waters": [{"hydrogen_bonds_given_to_the_outer_waters": 8, "hydrogen_bonds_taken_from_them": 4, "ωB97M-V_charge_on_them_e": 0.55, "B3LYP-D4_bonds_to_the_centre_Å": {"sulfuryl O of SO₄": [2.162], "H₂O": [2.168, 2.179, 2.18, 2.22, 2.22]}, "ωB97M-V_chemical_potential_less_that_with_no_outer_waters_kJ_per_mol": -58.1}], "the_first_cluster's_B3LYP-D4_atoms_Å": "In 0.000 0.000 0.000; O -1.617 -1.276 0.657; S -3.101 -0.928 0.659; O -3.482 -0.562 -0.725; O -3.823 -2.105 1.147; O -3.291 0.237 1.562; O -1.228 1.693 0.610; O 1.541 1.329 -0.782; O 1.207 -1.686 -0.633; O 0.870 0.003 2.042; O -1.047 -0.049 -1.957; H -0.967 2.638 0.781; H -2.043 1.453 1.106; H 2.270 1.430 -0.117; H 1.225 2.237 -1.059; H 0.762 -2.579 -0.489; H 2.087 -1.721 -0.169; H 1.170 -0.901 2.362; H 1.699 0.540 2.015; H -1.140 0.855 -2.375; H -1.974 -0.315 -1.743; O 3.469 -1.669 0.831; H 3.031 -2.044 1.633; H 4.217 -2.251 0.627; O -0.013 -3.980 -0.250; H 0.509 -4.743 -0.542; H -0.112 -4.089 0.729; O -2.323 -2.821 3.510; H -2.931 -2.689 2.754; H -1.988 -1.915 3.704; O 0.505 3.644 -1.602; H 1.026 4.209 -2.192; H -0.253 3.296 -2.141; O -1.535 -0.114 3.759; H -2.202 0.120 3.080; H -0.685 0.016 3.299; O 3.272 1.042 1.257; H 3.590 0.120 1.114; H 4.020 1.551 1.604; O 1.789 -2.340 2.873; H 1.095 -3.046 2.769; H 2.040 -2.343 3.810; O -0.203 -4.099 2.476; H -0.135 -4.971 2.894; H -1.013 -3.666 2.871; O -1.547 2.412 -2.853; H -2.435 2.416 -2.389; H -1.730 2.541 -3.797; O -0.711 4.276 0.731; H -0.184 4.254 -0.105; H -0.147 4.680 1.408; O -3.825 2.196 -1.479; H -3.738 2.806 -0.709; H -3.750 1.288 -1.119; O -3.511 4.050 0.562; H -3.947 4.889 0.350; H -2.557 4.266 0.631"}], "run_times": ["a search by a learned potential (OrbMol-v2, with a cheap continuum), with single points by B3LYP-D4 in C-PCM water in PySCF, 3 runs (3 to 25 atoms): 18 to 179 s each on 8 vCPUs (AMD EPYC).", "relaxation of the likeliest forms by B3LYP-D4 in C-PCM water, in PySCF, 5 runs (19 to 25 atoms): 99 to 1,004 s each on 8 vCPUs (AMD EPYC, Intel Xeon).", "a search by a learned potential (OrbMol-v2, with a cheap continuum), with single points and forces by B3LYP-D4 in C-PCM water in PySCF (25 atoms): 411 s on 8 vCPUs (AMD EPYC).", "relaxation of the likeliest forms by B3LYP-D4 in C-PCM water, in PySCF, 2 runs (3 to 5 atoms): 17 to 28 s each on 4 vCPUs (AMD EPYC).", "vibrations by B3LYP-D4 in C-PCM water, in PySCF, 2 runs (3 to 5 atoms): 5 to 33 s each on 4 vCPUs (AMD EPYC).", "def2-TZVPD single points in PySCF, in four functionals in SMD water, and in ωB97M-V also in C-PCM and a vacuum, 10 runs (3 to 25 atoms): 11 to 1,178 s each on 4 vCPUs (AMD EPYC, Intel Xeon).", "vibrations by B3LYP-D4 in C-PCM water, in PySCF, 4 runs (19 to 25 atoms): 238 to 566 s each on 16 vCPUs (AMD EPYC, Intel Xeon).", "a search of outer waters by a learned potential (OrbMol-v2, with a cheap continuum), 9 runs (41 to 61 atoms): 677 to 1,560 s each on 32 vCPUs (AMD EPYC, Intel Xeon).", "relaxation with outer waters by B3LYP-D4 in C-PCM water, in PySCF, 8 runs (41 to 61 atoms): 546 to 1,228 s each on 16 vCPUs (AMD EPYC, Intel Xeon).", "def2-TZVPD single points in PySCF, in three functionals in SMD water, 5 runs (41 to 55 atoms): 486 to 1,727 s each on 16 vCPUs (AMD EPYC).", "def2-TZVPD single points in PySCF, in three functionals in SMD water, 4 runs (57 to 61 atoms): 803 to 1,007 s each on 32 vCPUs (AMD EPYC, Intel Xeon).", "vibrations with outer waters by B3LYP-D4 in C-PCM water, in PySCF, 10 runs (41 to 57 atoms): 1,433 to 2,367 s each on 32 vCPUs (AMD EPYC, Intel Xeon).", "a search by a learned potential (OrbMol-v2, with a cheap continuum), with single points by B3LYP-D4 in C-PCM water in PySCF (24 atoms): 314 s on 16 vCPUs (Intel Xeon).", "a search by a learned potential (OrbMol-v2, with a cheap continuum), with single points and forces by B3LYP-D4 in C-PCM water in PySCF, 2 runs (21 to 24 atoms): 320 to 444 s each on 16 vCPUs (AMD EPYC, Intel Xeon).", "a search for forms with more bound waters by a learned potential (OrbMol-v2, with a cheap continuum), with single points by B3LYP-D4 in C-PCM water in PySCF (24 atoms): 103 s on 8 vCPUs (AMD EPYC).", "relaxation with outer waters by B3LYP-D4 in C-PCM water, in PySCF (60 atoms): 1,617 s on 32 vCPUs (AMD EPYC)."]}